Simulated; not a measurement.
{"formula": "CaSc4Au5", "space_group": "P4/mmm", "property": "plasma frequency and Fermi velocity", "method": {"name": "r²SCAN", "program": "The DFT code and BoltzTraP2 26.3.1", "known_error": "In our tests on 28 metals, its plasma frequencies missed the measured ones by 13% in the median and were mostly too high, most of all in the magnets Fe and FeSn, at 1.7 and 2.6 times the measured."}, "notes": ["BoltzTraP2 interpolated the bands from 1740 irreducible k-points. The sums over the Fermi surface are at 300 K, without spin–orbit coupling. The plasma frequency is Drude's, unscreened. All electrons are taken to have one mean free path λ, which isn't calculated. Correlations that make electrons heavier are left out."], "values": {"plasma_frequency_eV": 4.79, "rms_fermi_velocity_1e5_m_per_s": 5.62, "resistivity_times_mean_free_path_1e-16_ohm_m2": 12.5, "lowest_plasma_frequency_eV": 3.44, "highest_plasma_frequency_eV": 5.34, "resistivity_times_mean_free_path_along_best_axis_1e-16_ohm_m2": 10.4, "resistivity_times_mean_free_path_along_worst_axis_1e-16_ohm_m2": 21.2}, "structure": {"cell": {"a": 3.42, "c": 17.208}, "sites": [["Ca", "1a", 0, 0, 0], ["Sc", "2g", 0, 0, 0.2078], ["Sc", "2g", 0, 0, 0.4028], ["Au", "1d", 0.5, 0.5, 0.5], ["Au", "2h", 0.5, 0.5, 0.1204], ["Au", "2h", 0.5, 0.5, 0.3064]], "relaxed_in": "r²SCAN", "starting_structure": "a calculated one from the Alexandria database"}, "ground_state": {"method": "r²SCAN", "program": "dft", "energy_above_hull_meV_per_atom": 8, "magnetic_order": "none"}, "notes_on_the_results": {"notes": ["The plasma frequency is 5.34 eV in the ab plane and 3.44 along c, with a root mean square of 4.79. On their own k-mesh, these sums have 0.56 states per eV and atom at the Fermi level.", "The resistivity times λ is 10.4 × 10⁻¹⁶ Ω m² in the ab plane and 21.2 along c, with a harmonic mean of 12.5."]}, "run_times": {"this_property": ["r²SCAN single point with band energies (10 atoms, 256 k-points, bands at 56 k-points): 21 s on 4 vCPUs (AMD EPYC).", "r²SCAN single point with band energies, 9 runs (10 atoms, 256 k-points): from 11 s (bands at 275 k-points) to 36 s (bands at 320 k-points) on 16 vCPUs, summing to 3.4 min.", "BoltzTraP2, band interpolation and Boltzmann transport, 5 runs (10 atoms, 9 bands): from 8 s (56 irreducible k-points) to 26 s (1,740 irreducible k-points) on 4 vCPUs, summing to 63 s.", "Together these used 60 vCPU-minutes."]}}